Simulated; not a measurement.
{"formula": "MnAmO3", "space_group": "Pnma", "property": "orbital make-up of the electronic states", "method": {"name": "r²SCAN+U (U = 1.7 eV on Mn), with Löwdin's projections of the states", "program": "our DFT code", "known_error": "In our tests on eleven compounds of Cr to Ni, VASP's U, which acts on other orbitals than our DFT code's, gave the d states 1 to 9 points more of the valence edge, in one made the lowest empty state another band's, and moved the d states' centre up by up to 0.4 eV and the anion's p down by up to 0.6 in the five where those were compared, while another choice of orbitals often changes a share by 10 to 60% of itself."}, "notes": ["Our DFT code projects the states on free atoms' orbitals, made orthogonal by Löwdin's method, and our own script averages over energy, so counts and shares are approximate.", "A shell's centre is the mean energy of the middle 80% of its filled states, over all its element's atoms, and its marks are the means around their 10% and 90% points. Its count includes its share of the bonds, so a formally empty shell has one too.", "What a shell has below the lowest energy that is counted, as in the 2s bands of N, O and F, is left out, so its count can be short.", "Energies are from the Fermi level, and states are counted down to −12 eV. A shell may have gaps between its marks, so its centre is a mean and needn't be a level. Weight in a distant band can pull a mark far out, and the centre too.", "The U lowers the filled states of the shell that it acts on and raises the empty ones, so these figures depend on its size.", "In reality the 5f states of Am are much changed by spin–orbit coupling and by correlation, which are left out, so their figures are only a rough guide.", "Densities of states are of both spins, and are converged to about 5%, except beside narrow peaks and in dips. Those at the Fermi level are averaged over about 0.1 eV, so beside a steep edge they take in its tail.", "The rest of the states lies in shells that aren't named, such as most elements' outer s, or in no orbital, as between the atoms. Most metals' empty p shells aren't projected on, so their neighbours' counts and shares take in part of that weight.", "The d shell of Am is wide enough to take in part of the neighbours' states, so its weight in the filled states and at the Fermi level can be too high.", "The remaining notes are on the crystal's structure and ground state.", "Nearly all the compounds of Am from which the hull is built are copies of like elements' compounds, so a missing competing phase is likelier than usual.", "A partly filled 5f shell has several states in r²SCAN, and a calculation can end in one that is up to 0.1 eV per atom above the lowest, with another gap and another ranking of the magnetic orders. An order of the 5f electrons can distort a crystal far more here than it really does: in our tests it strained a cubic one by 3.5%. In our tests against measurement, r²SCAN bound trivalent americium too weakly, by about 0.8 eV for each Am atom, and tetravalent by 0.4. So it can make americium divalent where it really isn't.", "The ground state's moments on americium are the spins alone, without the orbital moments that spin–orbit coupling brings. In trivalent americium, the usual kind, the orbital moment cancels the spin, so americium may really have no moment.", "r²SCAN puts the filled 5f levels of americium too high and the empty ones too low, which can close a gap, and then makes its magnetic order unreliable.", "r²SCAN+U can choose the wrong magnetic order, or give one to a crystal that really has none."], "caution": "The crystal's structure or ground state is in some doubt; see the notes after the results.", "structure": {"cell": {"a": 5.845, "b": 7.555, "c": 5.413}, "sites": [["Mn", "4a", 0, 0, 0], ["Am", "4c", 0.0648, 0.25, 0.4924], ["O", "4c", 0.4742, 0.25, 0.5866], ["O", "8d", 0.1731, 0.5403, 0.704]], "relaxed_in": "r²SCAN+U (U = 1.7 eV on Mn)", "starting_structure": "a guess, made by putting other elements into another crystal's structure, with its cell estimated from like compounds, by learned potentials and a fit to DFT's volumes"}, "values": {"filled_shells": {"Mn 3d": {"electrons_per_atom": 4.9, "centre_eV": -4.54, "lower_mark_eV": -6.6, "upper_mark_eV": -1.8}, "Am 6d": {"electrons_per_atom": 1.2, "centre_eV": -4.79, "lower_mark_eV": -6.5, "upper_mark_eV": -2.5}, "Am 5f": {"electrons_per_atom": 6.2, "centre_eV": -0.87, "lower_mark_eV": -2.6, "upper_mark_eV": -0.3}, "O 2p": {"electrons_per_atom": 4.9, "centre_eV": -4.24, "lower_mark_eV": -6.3, "upper_mark_eV": -2.3}}, "states_at_the_fermi_level_per_eV_per_atom": 0.066, "mean_states_per_eV_per_atom_in_ranges_from_the_fermi_level": {"−1.5 to 0 eV": 0.9, "−0.3 to 0 eV": 0.4, "0 to 0.3 eV": 0.046, "0 to 1.5 eV": 0.22}, "shares_at_the_fermi_level_percent": {"Am 5f": 53, "Mn 3d": 21, "O 2p": 20, "Am 6d": 1, "the rest": 5}, "states_at_the_fermi_level_per_eV_per_atom_of_its_element": {"Mn 3d": 0.069, "Am 6d": 0.004, "Am 5f": 0.18, "O 2p": 0.022}}, "ground_state": {"method": "r²SCAN+U", "program": "our DFT code", "energy_above_hull_meV_per_atom": 14, "magnetic_order": "ferrimagnetic", "kind_of_order_is_decided_in_this_method": false}, "notes_on_the_results": {"notes": ["Within 1.5 eV of the Fermi level the density of states, per eV and atom and averaged over about 0.1 eV, is highest (1.46) at −0.90 eV. It stays above half of that from −1.13 to −0.78 eV. Within 1.5 eV of the Fermi level it is lowest (0.044) at +0.10 eV.", "The remaining notes are on the crystal's structure and ground state.", "The crystal's relaxation began in space group P2_1/c with 20 atoms in the primitive cell, and ended within 0.03 Å of the higher symmetry of space group Pnma.", "The electrons with a U may settle in several states, and this is the lowest that a search found in this cell.", "The crystal comes out as a metal with its U, which suits insulators: a U favours moments, and an order of charges or orbitals that would open a gap can be missed.", "Spin–orbit coupling takes the ground state's density of states at the Fermi level from 0.07 to 0.23 per eV per atom."]}, "run_times": {"this_property": ["Our DFT code, r²SCAN+U single point with density of states (20 atoms, 210 k-points, 1,188-point k-mesh for the density of states, spin-polarised): 4.9 min on 16 vCPUs (Intel Xeon)."]}}